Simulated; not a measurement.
{"material": "AlN with B on 16.7% of the cation sites, as a (0001) film at -3% biaxial strain", "series": ["AlN with 8 X on cation sites, in a cell of 48 formula units, as a film at -3% strain: the element X changes", "AlN with n B on cation sites, in a cell of 48 formula units, as a film at -3% strain: the number n changes", "AlN with 8 B on cation sites, in a cell of 48 formula units, as a film: the strain changes", "Wurtzites with 8 B on cation sites, in a cell of 48 formula units, as a film at -3% strain: the host changes"], "method": "Plane-wave PAW DFT in our DFT code, with static nuclei, in a neutral periodic cell of 48 formula units, Al40B8N48. Structures were searched with the learned potential PET-MAD, which also proposed the steps, and relaxed on r²SCAN+rVV10's forces at the k-point (¼, ¼, ¼). Values in r²SCAN, PBEsol and LDA are each relaxed again in that functional, on its own lattice, and HSE06's are single points on the r²SCAN+rVV10 structures. Energies, gaps and charges are taken on four k-points that include Γ, after a search for lower electronic states, which also tries spin in the main method, and in the others if the gap is narrow. A gap is between the last filled and the first empty level there, a defect's included. The smooth cutoff is centred at 570 eV, or 510 eV in HSE06. The film is a bulk cell with no surfaces, whose plane is held at this strain from the same composition's stress-free wurtzite phase (positive is tensile). Its height is free. The cations are in one fixed quasi-random arrangement. Coordinations are Hoppe's effective ones, with their weighted bond lengths. The layered structure is the wurtzite's own cell, relaxed with each column's mean buckling held at zero, so it needn't be a minimum. Two cells' levels are lined up by the mean electrostatic potential at their N atoms. There is no vibrational, surface or interface energy.", "known_errors": ["The checks against measurements give mean differences, for r²SCAN+rVV10 unless another method is named. Our marks were set beforehand. A value's is in brackets, and changes between compositions or stresses have to be within 50% of their size, with 80% going the right way.", "The lattice constant a, against AlScN and GaScN films: 0.8% off on 13 values (mark 1%); the changes are 31% off; 9 of 9 go the right way. This met our marks.", "The ratio c/a, against AlScN, AlBN, GaScN and ZnMgO films: 0.9% off on 20 values (mark 1.5%); the changes are 33% off; 12 of 12 go the right way. This met our marks.", "The HSE06 gap, against AlScN, AlBN, AlYN and ZnMgO films: 12% off on 13 values (mark 10%); the changes are 39% off; 7 of 8 go the right way. This missed our marks.", "The dopant's share past which rock salt is lower than wurtzite, against where it first appears in films: 33% off on 4 values (mark 25%). This missed our marks. It's 49% against 35 to 40% in AlScN, 37% against 58% in ZnMgO, and 19% against 30% in AlCrN.", "Other dopants weren't checked, nor the effects of vacancies or strain.", "VASP's r²SCAN+rVV10 differs by 1% on 7 energies (of 339 meV per formula unit on average).", "In undoped crystals, on 33 energies (of 350 meV per formula unit on average), the differences from the RPA are 3% for r²SCAN+rVV10, 5% for r²SCAN, 9% for PBEsol, 6% for LDA and 4% for HSE06.", "A doped cell's stress-free phases are searched twice, the second time harder. So a lower form may remain.", "Another quasi-random arrangement of the dopants changed 36 energies between phases by 5% on average, and 27 meV per formula unit at most."], "energy_over_the_wurtzite_phase_meV_per_formula_unit": {"layered hexagonal (held flat)": {"r²SCAN+rVV10": 472.4, "r²SCAN": 456.6, "PBEsol": 465.7, "LDA": 489.0, "HSE06": 464.0, "methods_agree_on_the_sign": "yes"}}, "lowest_of_these": {"r²SCAN+rVV10": "wurtzite", "r²SCAN": "wurtzite", "PBEsol": "wurtzite", "LDA": "wurtzite", "HSE06": "wurtzite"}, "changes": {"from": "AlN with B on 16.7% of the cation sites, as a (0001) film at 0% biaxial strain", "the layered hexagonal (held flat) phase's energy over the wurtzite phase's, in meV per formula unit": {"r²SCAN+rVV10": 108.1, "r²SCAN": 97.7, "PBEsol": 114.0, "LDA": 122.4, "HSE06": 103.1, "methods_agree_on_the_sign": "yes"}, "the wurtzite phase's gap, in eV": {"r²SCAN+rVV10": -0.21, "r²SCAN": -0.31, "PBEsol": 0.25, "LDA": 0.04, "HSE06": -0.28, "methods_agree_on_the_sign": "no"}, "the wurtzite phase's last filled and first empty levels, in eV": {"HSE06": [0.32, 0.04]}}, "phases": {"wurtzite": {"search": "PET-MAD relaxed 25 starts, of which 25 kept this phase, and r²SCAN+rVV10 refined 2.", "r²SCAN+rVV10": {"a_A": 2.928, "c_A": 4.941, "c_over_a": 1.688, "mean_u": 0.376, "least_and_most_buckling_of_a_column_A": [0.32, 0.79], "volume_per_cation_site_A3": 18.34, "by_element": {"Al": {"coordination": 4.0, "bond_A": 1.85, "bader_charge_e": 2.5}, "B": {"coordination": 3.8, "bond_A": 1.608, "bader_charge_e": 2.23}, "N": {"coordination": 3.6, "bond_A": 1.781, "bader_charge_e": -2.46}}, "mean_stress_in_the_plane_GPa": -17.2}, "r²SCAN": {"a_A": 2.931, "c_A": 4.948}, "PBEsol": {"a_A": 2.934, "c_A": 4.938}, "LDA": {"a_A": 2.912, "c_A": 4.898}, "gap_eV": {"r²SCAN+rVV10": 4.78, "r²SCAN": 4.69, "PBEsol": 4.48, "LDA": 4.52, "HSE06": 5.48}}, "layered hexagonal (held flat)": {"r²SCAN+rVV10": {"a_A": 2.928, "c_A": 5.26, "c_over_a": 1.797, "mean_u": 0.5, "least_and_most_buckling_of_a_column_A": [0.0, 0.0], "volume_per_cation_site_A3": 19.52, "by_element": {"Al": {"coordination": 3.4, "bond_A": 1.802, "bader_charge_e": 2.51}, "B": {"coordination": 3.0, "bond_A": 1.46, "bader_charge_e": 2.3}, "N": {"coordination": 2.8, "bond_A": 1.686, "bader_charge_e": -2.47}}, "mean_stress_in_the_plane_GPa": -27.2}, "r²SCAN": {"a_A": 2.931, "c_A": 5.315}, "PBEsol": {"a_A": 2.934, "c_A": 5.272}, "LDA": {"a_A": 2.912, "c_A": 5.207}, "gap_eV": {"r²SCAN+rVV10": 3.53, "r²SCAN": 3.5, "PBEsol": 2.81, "LDA": 3.01, "HSE06": 4.26}, "last_filled_and_first_empty_levels'_shifts_from_the_wurtzite_phase_eV": {"HSE06": [0.37, -0.85]}}}, "r²SCAN+rVV10_structure_of_the_wurtzite_phase": {"cell_A": [[8.783, 0.0, 0.0], [0.0, 10.142, 0.0], [0.0, 0.0, 9.883]], "fractional_positions": {"Al": "0.9983 0.9982 0.0023; 0.1682 0.2516 0.0014; 0.9978 0.1714 0.2517; 0.1688 0.4229 0.2482; 0.0050 0.9995 0.5028; 0.1727 0.2500 0.5024; 0.0000 0.1661 0.7524; 0.1761 0.4247 0.7487; 0.9950 0.4991 0.0063; 0.1752 0.7471 0.9999; 0.9969 0.6648 0.2525; 0.1746 0.9112 0.2583; 0.0031 0.5017 0.4965; 0.1799 0.7424 0.5024; 0.0030 0.6659 0.7526; 0.1756 0.9097 0.7453; 0.3391 0.9999 0.0015; 0.5001 0.2496 0.9959; 0.3359 0.1636 0.2560; 0.5012 0.4274 0.2490; 0.4923 0.2545 0.5067; 0.3341 0.1700 0.7464; 0.3396 0.5054 0.9871; 0.5026 0.7497 0.0049; 0.5012 0.9091 0.2513; 0.4921 0.7436 0.4949; 0.4967 0.9130 0.7504; 0.8303 0.2486 0.0067; 0.6635 0.1722 0.2462; 0.6571 0.0032 0.5017; 0.8310 0.2530 0.4964; 0.6613 0.1704 0.7560; 0.8273 0.4158 0.7500; 0.6674 0.4993 0.0059; 0.8249 0.7523 0.0074; 0.8258 0.9159 0.2486; 0.6588 0.5010 0.4946; 0.8293 0.7515 0.4978; 0.6562 0.6604 0.7517; 0.8265 0.9170 0.7565", "B": "0.3351 0.9978 0.5012; 0.4977 0.4262 0.7455; 0.3400 0.6585 0.2458; 0.3345 0.5010 0.4629; 0.3430 0.6599 0.7477; 0.6653 0.0003 0.0000; 0.8323 0.4233 0.2540; 0.6674 0.6601 0.2552", "N": "0.0020 0.9956 0.1918; 0.1701 0.2521 0.1903; 0.0023 0.1693 0.4384; 0.1881 0.4251 0.4405; 0.0008 0.9940 0.6912; 0.1655 0.2546 0.6878; 0.9990 0.1668 0.9412; 0.1655 0.4206 0.9395; 0.9822 0.4919 0.1979; 0.1884 0.7374 0.1941; 0.0031 0.6727 0.4389; 0.1876 0.9197 0.4494; 0.9975 0.4989 0.6842; 0.1896 0.7325 0.6925; 0.9973 0.6705 0.9441; 0.1696 0.9158 0.9352; 0.3362 0.9972 0.1869; 0.4954 0.2590 0.1847; 0.3347 0.1470 0.4469; 0.4771 0.4242 0.4372; 0.3363 0.0024 0.6692; 0.4972 0.2742 0.6957; 0.3325 0.1652 0.9333; 0.5060 0.4159 0.9215; 0.3350 0.5187 0.1820; 0.5017 0.7286 0.2006; 0.3343 0.6449 0.4180; 0.4809 0.9203 0.4430; 0.3543 0.5106 0.7043; 0.4829 0.7408 0.6875; 0.3404 0.6724 0.9166; 0.5187 0.9233 0.9446; 0.6635 0.0025 0.1707; 0.8303 0.2727 0.1963; 0.6592 0.1715 0.4349; 0.8323 0.4205 0.4201; 0.6612 0.0026 0.6875; 0.8309 0.2482 0.6851; 0.6666 0.1484 0.9471; 0.8309 0.4140 0.9366; 0.6832 0.5085 0.2022; 0.8114 0.7409 0.1974; 0.6641 0.6679 0.4195; 0.8293 0.9217 0.4365; 0.6495 0.4913 0.6861; 0.8278 0.7474 0.6877; 0.6659 0.6644 0.9376; 0.8144 0.9252 0.9484"}}, "run_times": ["one phase's search with PET-MAD, and its r²SCAN+rVV10 relaxations in our DFT code (96 atoms): 140 s on 4 vCPUs (AMD EPYC).", "one phase's search with PET-MAD, and its r²SCAN+rVV10 relaxations in our DFT code (96 atoms): 214 s on 8 vCPUs (AMD EPYC).", "one phase's r²SCAN+rVV10 relaxations in our DFT code as a clamped film, with starts and steps from PET-MAD (96 atoms): 362 s on 4 vCPUs (Intel Xeon).", "one route's r²SCAN+rVV10 relaxations and elastic bands in our DFT code, with starts and steps from PET-MAD (96 atoms): 873 s on 8 vCPUs (AMD EPYC).", "r²SCAN+rVV10 single points in our DFT code, with a search for lower electronic states and Bader charges (96 atoms): 147 s on 16 vCPUs (Intel Xeon).", "the phases, bands and saddle relaxed again in r²SCAN, in our DFT code, with steps from PET-MAD (96 atoms): 964 s on 8 vCPUs (AMD EPYC).", "r²SCAN single points in our DFT code, with a search for lower electronic states (96 atoms): 32 s on 16 vCPUs (AMD EPYC).", "the phases, bands and saddle relaxed again in PBEsol, in our DFT code, with steps from PET-MAD (96 atoms): 535 s on 8 vCPUs (AMD EPYC).", "PBEsol single points in our DFT code, with a search for lower electronic states (96 atoms): 28 s on 16 vCPUs (AMD EPYC).", "the phases, bands and saddle relaxed again in LDA, in our DFT code, with steps from PET-MAD (96 atoms): 630 s on 8 vCPUs (AMD EPYC).", "LDA single points in our DFT code, with a search for lower electronic states (96 atoms): 31 s on 16 vCPUs (AMD EPYC).", "HSE06 single points in our DFT code, with a search for lower electronic states (96 atoms): 23 s on one H200."]}